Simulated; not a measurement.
{"formula": "CaLaAgFeO6", "space_group": "Pc", "property": "magnetic ordering temperature, exchange couplings and magnons", "method": {"name": "r²SCAN+U (U = 2.5 eV on Fe) fit to collinear orders' energies, with a classical Monte Carlo", "program": "The DFT code and UppASD 6.0.2", "known_error": "On oxides and fluorides with a U it was mostly too low, and came within a quarter of the measured ordering temperature for 7 of 9 in our first test but only 1 of 11 in a second, where it gave 0.1 to 2 times the measured one, and it was far too high for a ferromagnetic iodide."}, "notes": ["The couplings are from the energies of collinear orders, with the relaxed crystal held. 21 runs were made, in cells of up to 40 atoms. The k-meshes have 36 to 72 points.", "The magnons are from linear spin-wave theory without anisotropy.", "The Curie–Weiss temperature is much rougher than an ordering temperature, and can have the wrong sign where couplings compete.", "A coupling's neighbours are the number of such pairs that an atom of its first site has, on average.", "With the same couplings, quantum spins S would have mean-field and Curie–Weiss temperatures (S + 1)/S times as large as these classical ones.", "With a U the couplings and magnons may still be too strong. Classical spins order too low, which can hide that in the temperature.", "The remaining notes are on the crystal's structure and ground state.", "In our tests on oxides, the gap in r²SCAN with a U missed measured ones by 0.5 eV on average, and was about as often too wide as too narrow.", "r²SCAN+U can choose the wrong magnetic order, or give one to a crystal that really has none."], "caution": "Some of these results are doubtful; see the notes after them.", "structure": {"cell": {"a": 5.464, "b": 6.32, "c": 9.295, "beta": 127.08}, "sites": [["Ag", "2a", 0, 0.2298, 0], ["Ca", "2a", 0.2656, 0.1642, 0.7504], ["La", "2a", 0.7301, 0.3484, 0.2519], ["Fe", "2a", 0.4927, 0.2127, 0.5092], ["O", "2a", 0.1526, 0.2025, 0.2601], ["O", "2a", 0.2756, 0.389, 0.5472], ["O", "2a", 0.37, 0.0582, 0.0564], ["O", "2a", 0.6566, 0.4113, 0.9512], ["O", "2a", 0.7353, 0.1038, 0.459], ["O", "2a", 0.8583, 0.276, 0.7453]], "relaxed_in": "r²SCAN+U (U = 2.5 eV on Fe)", "starting_structure": "a calculated one from the Materials Project"}, "values": {"neel_temperature_K": 14, "mean_field_temperature_K": 28, "curie_weiss_temperature_K": -41, "model_keeps_the_order": true, "magnon_bandwidth_meV": 4.5, "fastest_magnon_speed_km_per_s": 3.5, "slowest_magnon_speed_km_per_s": 0.72, "mean_spins_with_what_they_induce_μB": {"Fe": 4.0}, "chief_couplings": [{"pair": "Fe–Fe", "distance_Å": 5.37, "neighbours": 2, "spins": "opposed", "J_meV": -2.63}, {"pair": "Fe–Fe", "distance_Å": 5.46, "neighbours": 2, "spins": "opposed", "J_meV": 0.34}, {"pair": "Fe–Fe", "distance_Å": 5.83, "neighbours": 2, "spins": "parallel", "J_meV": -0.52}, {"pair": "Fe–Fe", "distance_Å": 5.9, "neighbours": 2, "spins": "opposed", "J_meV": -0.6}, {"pair": "Fe–Fe", "distance_Å": 6.32, "neighbours": 2, "spins": "parallel", "J_meV": -0.32}, {"pair": "Fe–Fe", "distance_Å": 7.42, "neighbours": 2, "spins": "opposed", "J_meV": -1.24}, {"pair": "Fe–Fe", "distance_Å": 8.35, "neighbours": 2, "spins": "opposed", "J_meV": -0.37}]}, "ground_state": {"method": "r²SCAN+U", "program": "dft", "energy_above_hull_meV_per_atom": 81, "magnetic_order": "antiferromagnetic"}, "notes_on_the_results": {"notes": ["They are fitted to E = −Σ J e·e over pairs of unit vectors, so a positive J favours parallel spins. There are 9 couplings, out to 9.1 Å, which take in those of longer bonds. Of the couplings, 2 are too small to tell from none, and taken as none. The fit has no separate term for one bond within that reach, at 8.35 Å, so its coupling is either missing or taken in by others. The fit misses the energies by 0.04 meV per spin, where those energies span 9.0 meV per spin.", "All of one atom's couplings add up to: Fe +7.32 meV. In such a sum each counts as positive where it favours this order. In the model, parallel spins lie 9.0 meV per spin above this order, with the structure held.", "In the model this order is stable against every small turn, so no spiral, canting or other order lies lower."]}, "run_times": {"this_property": ["r²SCAN+U single point, 21 runs (spin-polarised): from 25 s (20 atoms, 72 k-points) to 2.1 min (40 atoms, 36 k-points) on 16 vCPUs (Intel Xeon), summing to 24 min.", "UppASD, classical Heisenberg Monte Carlo temperature scan with the model's ground state and spin waves (4 spins and 28 couplings per cell, supercells of some thousands of spins): 35 s on 16 vCPUs (AMD EPYC).", "Together these used 6.5 vCPU-hours."]}}